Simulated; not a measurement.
{"formula": "Fe3Ge", "space_group": "Pm-3m", "property": "Raman spectrum", "method": {"name": "harmonic modes at Γ, from force constants by displacements in r²SCAN", "program": "The DFT code, with our own scripts for the modes and their symmetries", "known_error": "In our tests on 8 metals, half of 23 measured Raman lines were met within 2.1%, but three were 13 to 15% off."}, "notes": ["Scattering by magnons is left out.", "The k-points can move a metal's low modes far: in our tests a denser mesh raised one by half in one metal, and made a large imaginary one real in another.", "The remaining notes are on the crystal's structure and ground state.", "r²SCAN can give a metal moments that are too large, or that the real one lacks, and can choose the wrong order."], "caution": "The crystal's structure or ground state is in some doubt; see the notes after the results.", "values": {"lines_allowed_by_symmetry": 0, "strongest_line_cm-1": null, "strongest_line_percent_of_area": null, "strongest_line_efficiency_1e-9_per_cm_per_sr": 0, "total_efficiency_1e-9_per_cm_per_sr": 0, "lines": [], "optical_modes_by_where_symmetry_allows_them": {"infrared": "2T1u", "neither Raman nor infrared": "T2u"}}, "structure": {"cell": {"a": 3.663}, "sites": [["Fe", "3c", 0, 0.5, 0.5], ["Ge", "1a", 0, 0, 0]], "relaxed_in": "r²SCAN", "starting_structure": "a calculated one from the Materials Project"}, "ground_state": {"method": "r²SCAN", "program": "dft", "energy_above_hull_meV_per_atom": 0, "magnetic_order": "ferromagnetic"}, "notes_on_the_results": {"notes": ["There is no first-order Raman line. Weaker scattering by pairs of phonons isn't calculated.", "A separate calculation of its harmonic spectrum, by frozen waves, found no imaginary mode at its own wavevectors.", "The remaining notes are on the crystal's structure and ground state.", "Only estimates put some other structures of this formula higher, so one may still be lower. They rest partly on a stored DFT result in the DFT code's r²SCAN, and partly on a structure that a learned potential relaxed, and DFT didn't."]}, "run_times": {"this_property": ["r²SCAN finite-difference Γ-point phonons with their ground state (4 atoms, 4,394 k-points, spin-polarised): 79 s on 16 vCPUs (AMD EPYC)."]}}